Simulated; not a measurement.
{"formula": "BaCa2ZnO4", "space_group": "Cmcm", "property": "spin–orbit splittings at the band edges", "method": {"name": "r²SCAN with spin–orbit coupling", "program": "dft", "known_error": "In our tests on 11 semiconductors with no atom heavier than tellurium, r²SCAN's split-off energies were typically 5% under the measured ones (in Carrier and Wei, arXiv:cond-mat/0403409), while its gaps are usually too narrow, and its spin splittings have had only one test against measurement (Sakano et al., arXiv:1205.3005)."}, "notes": ["The bands, and so the gap, were made self-consistent with spin–orbit coupling, with no atom moved.", "The crystal has an inversion, which with time reversal keeps every level twofold, so no band's spins are split.", "Coordinates of k are in the reciprocal axes of the conventional cell.", "The remaining notes are on the crystal's structure and ground state.", "The gap in r²SCAN is typically 20 to 30% too narrow, by our tests."], "structure": {"cell": {"a": 3.454, "b": 11.726, "c": 11.747}, "sites": [["Ba", "4c", 0, 0.1065, 0.25], ["Ca", "8f", 0, 0.3695, 0.0438], ["Zn", "4c", 0, 0.8372, 0.25], ["O", "4a", 0, 0, 0], ["O", "4c", 0, 0.4251, 0.25], ["O", "8f", 0, 0.2607, 0.6177]], "relaxed_in": "r²SCAN", "starting_structure": "a calculated one from the Alexandria database"}, "values": {"r²SCAN_gap_without_the_coupling_eV": 3.73, "r²SCAN_gap_with_the_coupling_eV": 3.72, "valence_top_at": "Γ", "conduction_bottom_at": "zone-boundary point k = (0, 1, 0)", "valence_spin_splitting_meV": 0, "valence_spin_splitting_coefficient_α_eV_Å": 0, "conduction_spin_splitting_meV": 0, "conduction_spin_splitting_coefficient_α_eV_Å": 0}, "ground_state": {"method": "r²SCAN", "program": "dft", "energy_above_hull_meV_per_atom": 24, "magnetic_order": "none"}, "notes_on_the_results": {"notes": ["Without the coupling, neither edge is a threefold level that lies clear of the other bands, so no split-off energy is given."]}, "run_times": {"this_property": ["r²SCAN+SOC single point with band energies (16 atoms, 48 k-points, with a search for the band edges over many further k-points): 23 s on 16 vCPUs (AMD EPYC)."]}}